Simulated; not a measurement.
{"formula": "SrEuMnO4", "space_group": "I4mm", "property": "Mössbauer parameters", "of": {"nucleus": "151Eu"}, "method": {"name": "r²SCAN", "program": "dft", "known_error": "In our tests its isomer shifts missed 26 measured ones by 1.3 mm/s on average, of a range of 14."}, "notes": ["The parameters are for atoms at rest. Velocities are for the γ ray of 21.54 keV. They are calculated without the U, on the structure and in the magnetic order that r²SCAN+U gave. The coupling is eQVzz, for the ground level's tabulated quadrupole moment Q of +903 mb (Stone, IAEA, INDC(NDS)-0833, 2021).", "The isomer shift is against EuF₃, from the density at the nucleus by a straight line that is fitted to the measured shifts of 26 sites. It spreads the shifts of Eu(II) about half as widely again as they are measured. For Eu(III) it has held only in oxides and a fluoride. Beside Cl and Br, r²SCAN left that ion partly divalent, and its shift 4 mm/s too low. We haven't compared this nucleus's calculated couplings with measured ones.", "Spin–orbit coupling is left out, which can move the gradients at and beside Eu. In our tests it moved some heavy elements' by next to nothing, and Bi's in Bi₂Se₃ by over half.", "The gradients are those of the magnetic state, whose order, uneven filling of the orbitals or slight distortion can give a site a gradient or an asymmetry that the structure's symmetry forbids.", "In a metal, Eu that is really trivalent or of intermediate valence can come out too nearly divalent, with a shift that is several mm/s too low.", "The remaining notes are on the crystal's structure and ground state.", "r²SCAN puts Eu's filled 4f levels too high, which narrows the gap of a compound of divalent Eu or closes it, and its volume can be 5% too small. It also binds trivalent Eu too weakly, by about 0.6 eV for each Eu atom beyond its usual error, in our test against measurement.", "r²SCAN+U can choose the wrong magnetic order, or give one to a crystal that really has none."], "caution": "The crystal's structure or ground state is in some doubt; see the notes after the results.", "structure": {"cell": {"a": 3.853, "c": 12.18}, "sites": [["Sr", "2a", 0, 0, 0], ["Eu", "2a", 0, 0, 0.2831], ["Mn", "2a", 0, 0, 0.6425], ["O", "2a", 0, 0, 0.4802], ["O", "2a", 0, 0, 0.8028], ["O", "4b", 0, 0.5, 0.1484]], "relaxed_in": "r²SCAN+U (U = 1.7 eV on Mn)", "starting_structure": "a calculated one, made by putting other elements into a structure from the Materials Project or the Crystallography Open Database and relaxing it with the learned potential PET-OMat"}, "values": {"sites": {"Eu": {"isomer_shift_mm_per_s": -6.6, "quadrupole_coupling_mm_per_s": null}}}, "ground_state": {"method": "r²SCAN+U", "program": "dft", "energy_above_hull_meV_per_atom": 0, "magnetic_order": "ferrimagnetic", "kind_of_order_is_decided_in_this_method": false}, "notes_on_the_results": {"notes": ["At Eu the calculation gives a quadrupole coupling eQVzz of −12.82 mm/s, from Vzz = −10.2 along c (towards a neighbouring O) and η = 0, with Vzz in 10²¹ V/m².", "No quadrupole coupling is given as a value, since the f shell isn't half full, and this calculation can't be relied on for which of its orbitals are filled.", "No hyperfine field is given, since in our tests at Eu and Gd its contact part was 3 to 8 times the whole measured field.", "The remaining notes are on the crystal's structure and ground state.", "Its Eu has a moment of about 6 μB, which marks it as trivalent, or nearly so. The real trivalent ion has no moment in its ground state, since its orbital moment, which is left out here, cancels its spin. r²SCAN+U also puts its one empty majority-spin 4f level at or just above the Fermi level, which closes any real gap or makes it far too narrow.", "The magnetic order is undecided, since the lowest states are too close to rank with confidence.", "The Mn ions lie on a symmetry axis and, by a rough count from the net moment, may have their d level partly filled. Uniform strains that split it led to no clearly lower state, but no run started from a Jahn–Teller distortion that alternates from ion to ion. So r²SCAN+U could have missed a gap that needs such a distortion, or an order of the orbitals or charges.", "The electrons with a U may settle in several states, and this is the lowest that a search found in this cell.", "The crystal comes out as a metal with its U, which suits insulators: a U favours moments, and an order of charges or orbitals that would open a gap can be missed."]}, "run_times": {"this_property": ["r²SCAN single point, 2 runs (7 atoms, spin-polarised): 20 s (100 k-points) and 67 s (972 k-points) on 4 vCPUs (AMD EPYC).", "r²SCAN single point with electric field gradients, 2 runs (7 atoms, spin-polarised): 75 s (2,304 k-points) and 1.9 min (4,608 k-points) on 16 vCPUs (Intel Xeon).", "Together these used 56 vCPU-minutes."]}}